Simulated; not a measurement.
{"formula": "CsLi2BaBr5", "space_group": "P4/mmm", "property": "relaxed structure and formation energy", "method": {"name": "r²SCAN+rVV10", "program": "dft"}, "notes": ["A learned potential took the relaxation's first steps, and DFT finished it. No distortion of lower symmetry was looked for, except any that an order of spins or orbitals brings, so the crystal may be unstable against one.", "The hull is built from a list of measured and predicted phases of these elements, in the same method. Most of those were relaxed by a learned potential and then loosely by DFT, which in a few left the potential's cell as it was.", "A label such as Br1 counts that element's sites, in the structure's order.", "The formation energy is relative to bcc Cs, bcc Li, bcc Ba and solid Br₂.", "Our list of phases has no other structure of this formula, so none was compared.", "The gap of a halide in r²SCAN+rVV10 is typically 25 to 35% too narrow, by our tests."], "values": {"formation_energy_eV_per_atom": -2.076, "energy_above_hull_meV_per_atom": 8, "cohesive_energy_eV_per_atom": 3.59, "band_gap_eV": 4.71, "gap_is_direct": false, "least_direct_gap_eV": 4.74, "density_g_per_cm3": 4.07, "volume_Å3_per_atom": 30.96, "magnetic_order": "none", "dimensions_of_bonding": 3, "is_polar": false, "nearest_neighbours_Å": {"Li–Br": 2.46, "Ba–Br": 3.3, "Cs–Br": 3.73}, "neighbours": {"Cs": "12 Br (4 at 3.73 and 8 at 4.01 Å) [CsBr₁₂ cuboctahedron]", "Li": "5 Br (1 at 2.46 and 4 at 2.70 Å) [LiBr₅ square pyramid]", "Ba": "8 Br at 3.30 Å [BaBr₈ cube]", "Br1": "2 Li at 2.46 Å (180° apart) and 4 Cs at 3.73 Å", "Br2": "2 Li at 2.70 Å (156° apart), 2 Ba at 3.30 Å and 2 Cs at 4.01 Å"}, "lowest_mixture_of_other_formulas": [{"formula": "CsBa2Br5", "space_group": "P2_1/c", "share_of_atoms": 0.444, "formation_energy_eV_per_atom": -2.438, "structure_is_from": "the Materials Project"}, {"formula": "LiBr", "space_group": "Fm-3m", "share_of_atoms": 0.37, "formation_energy_eV_per_atom": -1.736, "structure_is_from": "the Materials Project"}, {"formula": "Cs3Li2Br5", "space_group": "Imm2", "share_of_atoms": 0.185, "formation_energy_eV_per_atom": -1.931, "structure_is_from": "the Materials Project"}], "energy_above_that_mixture_meV_per_atom": 8}, "structure": {"cell": {"a": 5.279, "c": 9.999}, "sites": [["Cs", "1a", 0, 0, 0], ["Li", "2h", 0.5, 0.5, 0.2462], ["Ba", "1b", 0, 0, 0.5], ["Br", "1c", 0.5, 0.5, 0], ["Br", "4i", 0, 0.5, 0.3021]], "relaxed_in": "r²SCAN+rVV10", "before_relaxation": {"source": "a calculated one from the Alexandria database", "space_group": "P4/mmm", "cell": {"a": 5.346, "c": 10.411}, "sites": [["Cs", "1a", 0, 0, 0], ["Li", "2h", 0.5, 0.5, 0.242], ["Ba", "1b", 0, 0, 0.5], ["Br", "1c", 0.5, 0.5, 0], ["Br", "4i", 0, 0.5, 0.3059]]}}, "notes_on_the_results": {"notes": ["Through its 5 Br, Li shares edges with 4 Ba, and corners with 5 Li (Li–Br–Li 156 to 180°). Through its 8 Br, Ba shares edges with 8 Li and 4 Ba. That count leaves out Cs.", "No moments survive from a start with parallel spins.", "The band gap is indirect, from M to Γ. The least direct gap lies at M."], "on_the_method": {"known_error": "On compounds with a large volume per atom in our tests, it missed measured formation enthalpies by 0.06 eV per atom and volumes by 1.7% on average. Its competing phases and elements may have used any of our builds. Put on one zero, their energies agreed within 0.13 meV per atom in nine of ten, but about one magnetic run in fifty ended in another state."}}, "run_times": {"relaxation_and_ground_state": ["The learned potential PET-MAD, first guess at the structure, which DFT may not use (9 atoms): 15 s on 4 vCPUs (AMD EPYC).", "r²SCAN+rVV10 single point, 2 runs (9 atoms): 15 s (150 k-points) and 17 s (36 k-points, spin-polarised) on 4 vCPUs (Intel Xeon).", "r²SCAN+rVV10 relaxation (9 atoms, 36 k-points, 5 steps): 15 s on 4 vCPUs (Intel Xeon).", "r²SCAN+rVV10 single point with band energies, 2 runs (9 atoms, 36 k-points): 13 s (bands at 6 k-points) and 17 s (bands at 44 k-points) on 4 vCPUs (Intel Xeon).", "Together these used 6.1 vCPU-minutes."]}}